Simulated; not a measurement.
{"formula": "Cu3Cr2O8", "space_group": "P-1", "property": "band gap", "method": {"name": "HSE06, without phonons or spin–orbit coupling", "program": "dft", "known_error": "In our tests on 44 magnetic insulators of 3d metals, HSE06 missed the measured gap, mostly an edge of absorption, by 0.7 eV on average, and was usually too wide."}, "notes": ["The least direct gap is taken within one spin.", "HSE06 can hold up moments and open a false gap in a compound that is really a metal, as many with one d electron or a mixed valence are.", "Coordinates of k are in the reciprocal axes of the conventional cell.", "The remaining notes are on the crystal's structure and ground state.", "r²SCAN binds monovalent Cu in oxides too weakly against divalent Cu and the metal, by about 0.1 eV for each Cu atom in our test against measurement. So it makes Cu₂O unstable against CuO and Cu, though the real one is stable.", "r²SCAN+U can choose the wrong magnetic order, or give one to a crystal that really has none."], "caution": "The crystal's structure or ground state is in some doubt; see the notes after the results.", "values": {"band_gap_eV": 1.69, "gap_type": "indirect", "valence_top_at": "zone-boundary point k = (0, 0.5, 0)", "conduction_bottom_at": "zone-boundary point k = (0.5, 0.5, 0)", "least_direct_gap_eV": 1.92, "least_direct_gap_at": "zone-boundary point k = (0.5, 0.5, 0.5)", "sizes_of_the_largest_moments_within_atomic_spheres_μB": {"Cu": 0.75, "Cr": 0.73, "O": 0.11}}, "structure": {"cell": {"a": 5.093, "b": 5.301, "c": 6.458, "alpha": 71.2, "beta": 89.19, "gamma": 68.57}, "sites": [["Cu", "1a", 0, 0, 0], ["Cu", "2i", 0.2859, 0.2256, 0.3113], ["Cr", "2i", 0.36, 0.3579, 0.7811], ["O", "2i", 0.1254, 0.6857, 0.67], ["O", "2i", 0.2374, 0.2052, 0.0198], ["O", "2i", 0.3144, 0.637, 0.1722], ["O", "2i", 0.3779, 0.1565, 0.6176]], "relaxed_in": "r²SCAN+U (U = 1 eV on Cr)", "starting_structure": "a calculated one from the Open Quantum Materials Database"}, "ground_state": {"method": "r²SCAN+U", "program": "dft", "energy_above_hull_meV_per_atom": 50, "band_gap_eV": 0.0, "magnetic_order": "ferrimagnetic"}, "notes_on_the_results": {"notes": ["Both edges belong to the minority spin.", "The structure was relaxed as a metal's, since r²SCAN+U leaves it no gap.", "The remaining notes are on the crystal's structure and ground state.", "Another structure of this formula, one built by analogy with a form of Cu₃V₂O₈, in space group P2_1/c, lies 7 meV per atom below the crystal.", "The crystal comes out as a metal with its U, which suits insulators: a U favours moments, and an order of charges or orbitals that would open a gap can be missed."]}, "run_times": {"this_property": ["HSE06 single point with band energies, 2 runs (13 atoms, 112 k-points, spin-polarised): 72 s (bands at 15 k-points) and 1.7 min (bands at 8 k-points) on 16 vCPUs (AMD EPYC)."]}}